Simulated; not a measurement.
{"formula": "SrSn2Te3", "space_group": "Pmc2_1", "property": "spin–orbit splittings at the band edges", "method": {"name": "r²SCAN with spin–orbit coupling", "program": "dft", "known_error": "In our tests on 11 semiconductors with no atom heavier than tellurium, r²SCAN's split-off energies were typically 5% under the measured ones (in Carrier and Wei, arXiv:cond-mat/0403409), while its gaps are usually too narrow, and its spin splittings have had only one test against measurement (Sakano et al., arXiv:1205.3005)."}, "notes": ["The bands, and so the gap, were made self-consistent with spin–orbit coupling, with no atom moved.", "Coordinates of k are in the reciprocal axes of the conventional cell.", "The remaining notes are on the crystal's structure and ground state.", "Without spin–orbit coupling, a narrow gap in r²SCAN+rVV10 of a compound of Sb, Te, Hg or Tl can be too wide as well as too narrow."], "values": {"r²SCAN_gap_without_the_coupling_eV": 0.74, "r²SCAN_gap_with_the_coupling_eV": 0.64, "valence_top_at": "near k = (0.08, 0, 0)", "conduction_bottom_at": "near k = (0.5, 0.04, 0)", "valence_spin_splitting_meV": 110, "valence_spin_splitting_coefficient_α_eV_Å": 1.0, "conduction_spin_splitting_meV": 22, "conduction_spin_splitting_coefficient_α_eV_Å": 0.5}, "structure": {"cell": {"a": 4.321, "b": 11.786, "c": 7.905}, "sites": [["Sr", "2a", 0, 0.1264, 0], ["Sn", "2a", 0, 0.1799, 0.4544], ["Sn", "2b", 0.5, 0.4918, 0.4885], ["Te", "2a", 0, 0.3723, 0.6864], ["Te", "2b", 0.5, 0.0628, 0.6878], ["Te", "2b", 0.5, 0.2944, 0.2055]], "relaxed_in": "r²SCAN+rVV10", "starting_structure": "a calculated one from the Alexandria database"}, "ground_state": {"method": "r²SCAN+rVV10", "program": "dft", "energy_above_hull_meV_per_atom": 83, "magnetic_order": "none"}, "notes_on_the_results": {"notes": ["Without the coupling, neither edge is a threefold level that lies clear of the other bands, so no split-off energy is given.", "Spins at the valence edge: the band's two branches lie 110 meV apart. The edge lies 0.121 Å⁻¹ from Γ, where time reversal makes them meet, and 74 meV higher than the band there. Near Γ they part by 2αk, with a linear coefficient α of 1.04 eV Å along [0 1 0], 0.60 along [1 0 0], and next to nothing at right angles to both. The edge's offset is partly in a direction with less splitting, and parts the levels only as 0.071 Å⁻¹ would at the largest α. The spins circle round the point at right angles to k, in Rashba's pattern. Their component along any one axis makes up at most 76% of their squared length, with each direction of k weighted by its splitting squared. Rashba's pattern makes up 93% of the spins' squared length, with the same weights.", "Spins at the conduction edge: the band's two branches lie 22 meV apart. The edge lies 0.022 Å⁻¹ from the zone-boundary point k = (0.5, 0, 0), where time reversal makes them meet, and 5.7 meV lower than the band there. Near that point they part by 2αk, with a linear coefficient α of 0.50 eV Å along [0 1 0] and next to nothing across it. The spins keep mostly to one axis, along [1 0 0]. Their component along it makes up 100% of their squared length, with each direction of k weighted by its splitting squared. Rashba's pattern makes up 48% of the spins' squared length, with the same weights.", "The remaining notes are on the crystal's structure and ground state.", "Another structure of this formula, one from Alexandria in space group Immm, lies 42 meV per atom below the crystal."]}, "run_times": {"this_property": ["r²SCAN single point, 2 runs (12 atoms): 25 s (30 k-points) and 67 s (120 k-points) on 4 vCPUs (Intel Xeon).", "r²SCAN single point with band energies, 2 runs (12 atoms, 60 k-points): 20 s (bands at 37 k-points) and 40 s (bands at 91 k-points) on 16 vCPUs (Intel Xeon).", "r²SCAN+SOC single point with band energies (12 atoms, 40 k-points, with a search for the band edges over many further k-points): 59 s on 16 vCPUs (AMD EPYC).", "Together these used 38 vCPU-minutes."]}}